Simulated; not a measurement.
{"formula": "Cu2InGaTe4", "space_group": "I-4", "property": "refractive index and optical absorption", "method": {"name": "r²SCAN+rVV10 by independent particles, moved to HSE06's gap, without excitons, local fields, phonons or spin–orbit coupling", "program": "dft", "known_error": "In our tests on 54 crystals with direct gaps over 1.2 eV, it missed the refractive index measured below the gap by 3% on average, while Abbe numbers were about a quarter too high, and absorption near the edge was often only half the measured."}, "notes": ["The onsets share the error of HSE06's gap. In our tests on 80 compounds of Cu or Ag, HSE06 missed the measured gap by 0.35 eV on average, and was usually too narrow.", "The remaining notes are on the crystal's structure and ground state.", "r²SCAN+rVV10 puts Cu's and Ag's filled d levels too high, so such a compound's gap is typically 0.6 to 1.1 eV too narrow, and can close.", "With spin–orbit coupling a gap in r²SCAN+rVV10 is usually too narrow, so it needn't be nearer the real one than the gap without."], "caution": "Some of these results are doubtful; see the notes after them.", "structure": {"cell": {"a": 6.096, "c": 12.202}, "sites": [["Cu", "2a", 0, 0, 0], ["Cu", "2c", 0, 0.5, 0.25], ["In", "2b", 0, 0, 0.5], ["Ga", "2d", 0, 0.5, 0.75], ["Te", "8g", 0.2273, 0.2377, 0.1299]], "relaxed_in": "r²SCAN+rVV10", "starting_structure": "a calculated one from the Materials Project"}, "values": {"refractive_index_at_long_wavelengths": 3.19, "electronic_permittivity": 10.2, "refractive_index_at_589_nm": 4.12, "refractive_index_at_589_nm_by_polarisation": {"across c": 4.13, "along c": 4.12}, "birefringence_at_long_wavelengths": 0.047, "birefringence_at_589_nm": 0.009, "abbe_number": null, "onset_of_direct_absorption_at_1_per_μm_eV": 1.25, "onset_above_band_gap_eV": 0.03, "onset_of_direct_absorption_at_10_per_μm_eV": 2.07, "direct_absorption_at_589_nm_per_μm": 11, "efficiency_of_an_ideal_solar_cell_0.5_μm_thick_by_direct_absorption_percent": 31.5}, "ground_state": {"method": "r²SCAN+rVV10", "program": "dft", "energy_above_hull_meV_per_atom": 4, "magnetic_order": "none"}, "notes_on_the_results": {"notes": ["Every transition is moved up by 0.58 eV, which makes the least direct gap 1.22 eV, as in HSE06. That is also its band gap.", "The transition across r²SCAN+rVV10's least direct gap, at Γ, is allowed: its Kane energy 2|p|²/m is 9.22 eV, as a mean over polarisations (9.6 across c and 8.5 along c). That is summed over the 3 transitions within about 0.03 eV of the lowest.", "The polarisations' onsets lie close together: their spread, from where one reaches 1 per μm to where all do, is 0.03 eV.", "Up to 8 eV, the mean ε₂, smoothed, has peaks of 12 at 2.4 eV and 14 at 5.2 eV.", "Light of 589 nm lies above the direct gap, so the index there is the real part of a complex one, which we haven't tested and which can change fast with the wavelength. The mean index doesn't rise from 656 nm to 486, where it is 3.79 and 3.38, so it has no Abbe number.", "Sunlight (AM1.5G) offers 39.0 mA/cm² above the band gap of 1.22 eV, of which a film 500 nm thick on a mirror, with no reflection at its front, absorbs 37.0. With only the radiative loss of a perfect absorber with that gap, a film's efficiency would be 31.5%.", "Spin–orbit coupling, which is left out, narrows the least direct gap by 0.26 eV, and may move the onsets by as much."]}, "run_times": {"this_property": ["HSE06 single point with band energies (8 atoms, 75 k-points, bands at 3 k-points): 53 s on 16 vCPUs (AMD EPYC).", "r²SCAN+rVV10 single point with independent-particle optics, 2 runs (8 atoms, 128 k-points): 49 s (1 k-point for the optics, 13 empty bands) and 3.3 min (41 empty bands) on 4 vCPUs (AMD EPYC).", "Together these used 31 vCPU-minutes."]}}